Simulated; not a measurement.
{"formula": "Zr5InSb2", "space_group": "I4/mcm", "property": "electric field gradients and quadrupole couplings", "method": {"name": "r²SCAN", "program": "dft", "known_error": "In our tests on 74 crystals, 83 quadrupole couplings of various elements lay typically 10% from the measured ones, and within 25% four times in five, though small ones can be far off."}, "notes": ["The gradients are for atoms at rest. Vzz is the tensor's principal value of largest size. A coupling is the size of eQVzz/h, for the isotope's tabulated quadrupole moment Q (Stone, IAEA, INDC(NDS)-0833, 2021). A site's number counts its element's sites in the structure's order.", "Spin–orbit coupling is left out, which can move the gradients at and beside In and Sb. In our tests it moved some heavy elements' by next to nothing, and Bi's in Bi₂Se₃ by over half."], "caution": "Some of these results are doubtful; see the notes after them.", "values": {"sites": {"Zr1": {"Vzz_1e21_V_per_m2": 2.6, "asymmetry": 0.0, "isotope": "91Zr", "quadrupole_coupling_size_MHz": 11.1, "highest_NQR_line_MHz": 3.32}, "Zr2": {"Vzz_1e21_V_per_m2": -4.27, "asymmetry": 0.55, "isotope": "91Zr", "quadrupole_coupling_size_MHz": 18.2, "highest_NQR_line_MHz": 5.18}, "In": {"Vzz_1e21_V_per_m2": 7.89, "asymmetry": 0.0, "isotope": "115In", "quadrupole_coupling_size_MHz": 147, "highest_NQR_line_MHz": 24.5}, "Sb": {"Vzz_1e21_V_per_m2": 12.4, "asymmetry": 0.72, "Vzz_axis": "along c", "isotope": "121Sb", "quadrupole_coupling_size_MHz": 163, "highest_NQR_line_MHz": 45.2}}}, "structure": {"cell": {"a": 11.234, "c": 5.658}, "sites": [["Zr", "4b", 0, 0.5, 0.25], ["Zr", "16k", 0.0778, 0.2226, 0], ["In", "4a", 0, 0, 0.25], ["Sb", "8h", 0.1632, 0.6632, 0]], "relaxed_in": "r²SCAN", "starting_structure": "a guess, made by putting other elements into another crystal's structure, and relaxing or resizing it with learned potentials"}, "ground_state": {"method": "r²SCAN", "program": "dft", "energy_above_hull_meV_per_atom": 0, "magnetic_order": "none"}, "notes_on_the_results": {"notes": ["By Löwdin's projections, Sb's p orbital along the axis of Vzz holds 1.20 electrons, and the two across it 1.26 each on average. These counts move charge from anions to cations, so they compare only between sites with like neighbours, and to about 0.03 electron. In our tests an imbalance of under 0.2 electron followed the gradient poorly.", "At Zr1, Zr2 and In, a coarser mesh of k-points may change the gradient by up to a quarter, or by 0.04 × 10²¹ V/m² where it is small."]}, "run_times": {"this_property": ["r²SCAN single point with electric field gradients, 2 runs (16 atoms): 10 s (320 k-points) and 15 s (648 k-points) on 16 vCPUs (AMD EPYC).", "r²SCAN single point (16 atoms, 320 k-points): 16 s on 16 vCPUs (AMD EPYC).", "Together these used 11 vCPU-minutes."]}}